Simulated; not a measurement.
{"formula": "ZrGa2", "space_group": "I4_1/amd", "property": "optical response and colour of a metal", "method": {"name": "r²SCAN", "program": "dft", "known_error": "In our tests on 21 metals, its reflectance near 633 nm missed the measured one by 4 percentage points in the median, but by 19 to 28 in copper, TiN and AuAl₂, and in an earlier test by 38 in VN."}, "notes": ["The spectrum is that of independent particles, without local fields or spin–orbit coupling. The free electrons' damping isn't calculated, but taken as 0.1 eV. The transitions between bands are smeared by 0.1 eV, and their lifetimes, which would smooth peaks and dips, are left out.", "A reflectance is a flat surface's at normal incidence, and the colour is that of its mirror reflection in daylight. They and ε are means over polarisations. The film is free-standing and has that mean ε, and the sunlight is AM1.5G. The sphere is far smaller than the wavelength, and a value for a range is a mean over photon energy. The dip is the lowest clear local minimum from 390 to 750 nm, and its place is only rough.", "The lowest plasmon is taken as the first energy at which ε₁ rises through zero with an ε₂ under 2, or under 5 if that zero is sharp. The strongest peak of energy loss can lie far higher. Over 8 eV ε₁ often grazes zero, so the plasmon can be many eV wide, and another zero could have counted. Its energy hasn't been tested against measurement."], "structure": {"origin_choice": 2, "cell": {"a": 4.061, "c": 25.722}, "sites": [["Zr", "8e", 0, 0.25, 0.3003], ["Ga", "8e", 0, 0.25, 0.1245], ["Ga", "8e", 0, 0.25, 0.7863]], "relaxed_in": "r²SCAN", "starting_structure": "a calculated one from the Alexandria database"}, "values": {"unscreened_plasma_energy_of_free_electrons_eV": 3.96, "least_unscreened_plasma_energy_over_polarisations_eV": 3.4, "polarisation_of_plasmon_and_onset": "across c", "lowest_plasmon_eV": 15.29, "interband_onset_eV": null, "reflectance_percent": {"450 nm": 56, "550 nm": 55, "633 nm": 52, "650 nm": 53}, "permittivity_at_633_nm": {"ε1": 5.4, "ε2": 22}, "dip_in_reflectance": {"wavelength_nm": 630, "reflectance_percent": 52}, "interband_ε2": {"0.5 eV": 55, "0.75 eV": 44, "1 eV": 33, "1.25 eV": 30, "1.5 eV": 26, "2 eV": 23, "3 eV": 18, "5 eV": 12}, "colour_CIELAB": {"L*": 79, "a*": 0, "b*": -1, "C*": 2}, "sunlight_absorbed_by_an_opaque_piece_percent": 42, "daylight_through_a_10_nm_film_percent": 18, "width_of_hyperbolic_range_eV": 0.0, "absorption_of_a_small_sphere_in_water_um2_per_um3": {"400 to 700 nm": 11, "700 to 1350 nm": 4.9}, "mean_interband_ε2_from_800_to_2500_nm": 36}, "ground_state": {"method": "r²SCAN", "program": "dft", "energy_above_hull_meV_per_atom": 30, "magnetic_order": "none"}, "notes_on_the_results": {"notes": ["The free electrons' plasma energy is 3.96 eV (4.2 across c and 3.4 along c). The plasmon is given for light polarised across c, where the crystal conducts best. That polarisation's ε₁ first rises through zero at 1.18 eV, but with an ε₂ of 24 that is too damped to count as a plasmon. The lowest zero that is sharp, or has little loss, is the plasmon at 15.29 eV.", "For light polarised across c, the ε₂ of the transitions between bands is already over 1 at 0.3 eV, the lowest energy that is looked at, so no onset is given. A clear window, in which it stays under 1 just above the plasmon, is looked for only where the plasmon lies under 5 eV.", "At 633 nm, depending on the polarisation, it reflects 50% across c and 57% along c, a contrast of 7 points.", "The absorption of a small sphere of it in water has no strong, clear peak between 0.5 and 5 eV, but rises to 44 μm² per μm³ by 5 eV. The sphere's plasmon needs ε₁ near −3.5 and a small ε₂.", "From 2.20 eV to 2.85 eV, ε₁ is negative for one polarisation and positive for another, and that is the widest of several such stretches. But to count as hyperbolic it has to be larger in size than ε₂ in both, and no such range is 0.05 eV wide. Within that stretch it comes nearest at 2.40 eV, where ε is 6.1 + 20i across c and −6.0 + 25i along c.", "The remaining notes are on the crystal's structure and ground state.", "The crystal lies 30 meV per atom above another structure of this formula, one from our own calculations in space group Imma."]}, "run_times": {"this_property": ["r²SCAN single point with independent-particle optics (12 atoms, 288 k-points, 161 bands, k·p interpolation between the k-points): 2.1 min on 4 vCPUs (Intel Xeon)."]}}